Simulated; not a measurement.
{"formula": "SiC", "space_group": "P6_3mc", "property": "point defect", "of": {"defect": "Co on Si's site", "site": ["Si", "2b", "1/3", "2/3", 0.1249]}, "method": {"name": "r²SCAN supercell at one k-point, searched from several starting structures in PBEsol, corrected for its size, and set against HSE06's band edges, with the energies of the states that are stable or nearly so from a larger supercell of 304 atoms", "program": "VASP 6.6.1, with our DFT code for the band edges and the permittivity, and pydefect 0.10.1 for the correction", "known_error": "Twenty-nine levels of Ti to Cu, nearly all in tetrahedral semiconductors, were 0.2 eV from measured ones on average, but both in gaps of over 3.5 eV were 0.8 too high; formation energies were 0.5 eV off for Schottky and Frenkel pairs, nearly all in halides, and a like calculation of neutral oxygen vacancies was 0.8 eV off; those tests had no larger supercell."}, "notes": ["Where Co has a partly filled d or f shell, its levels are less sure, since r²SCAN misplaces such a shell.", "Only the nearest neighbours are listed, so longer bonds may be left out. An element's sites are numbered in the order in which the structure lists them. HSE06 often makes so wide a gap too narrow, by a few tenths of an eV or, in the widest, by over 2 eV, so levels may lie further from one edge or both than is given, and one just inside the true gap may be missed. The edges' error also passes into the formation energies of charged states, and of those with a shallow or localised carrier.", "The remaining notes are on the crystal's structure and ground state.", "The gap in r²SCAN is typically 20 to 30% too narrow, by our tests."], "caution": "Some of these results are doubtful; see the notes after them.", "structure": {"cell": {"a": 3.079, "c": 20.137}, "sites": [["Si", "2a", 0, 0, 0], ["Si", "2b", "1/3", "2/3", 0.1249], ["Si", "2b", "1/3", "2/3", 0.3751], ["Si", "2b", "1/3", "2/3", 0.75], ["C", "2a", 0, 0, 0.0938], ["C", "2b", "1/3", "2/3", 0.2186], ["C", "2b", "1/3", "2/3", 0.4688], ["C", "2b", "1/3", "2/3", 0.844]], "relaxed_in": "r²SCAN", "starting_structure": "a measured one from the Crystallography Open Database"}, "values": {"host_band_gap_eV": 2.66, "stable_charges": [1, 0, -1, -2], "transition_levels": [{"charges": "+1/0", "above_valence_band_eV": 1.35, "below_conduction_band_eV": 1.3}, {"charges": "0/-1", "above_valence_band_eV": 1.79, "below_conduction_band_eV": 0.87}, {"charges": "-1/-2", "above_valence_band_eV": 2.27, "below_conduction_band_eV": 0.39}], "formation_energy_with_fermi_level_at_valence_band_top_eV": {"+1": 2.42, "0": 3.77, "-1": 5.56, "-2": 7.83}, "formation_energy_with_fermi_level_in_mid_gap_eV": 3.75, "growth_for_these_energies": {"favours_the_defect": "most", "chemical_potentials_from_elements_at_0_K_eV": {"Co": -0.36, "Si": -0.6}, "in_equilibrium_with": ["elemental C", "solid CoSi from the Materials Project"]}, "unpaired_electrons": {"+1": 0, "0": 1, "-1": 2, "-2": 3}, "capture_of_a_carrier": {"charge_before": 0, "captures": "hole", "zero_phonon_line_eV": 1.35, "relaxation_energy_eV": 0.27, "mean_phonon_energy_meV": 86, "huang_rhys_factor": 3.1, "classical_barrier_to_nonradiative_capture_eV": 1.09, "emission_peak_if_radiative_eV": 1.08, "emission_width_at_300_K_eV": 0.37}}, "ground_state": {"method": "r²SCAN", "program": "our DFT code", "energy_above_hull_meV_per_atom": 0, "magnetic_order": "none"}, "notes_on_the_results": {"notes": ["Charges from +1 to −3 were calculated, in a supercell of 144 atoms whose images lie 9.2 Å apart. There, at one mean-value k-point, away from Γ, VASP relaxed 72 defect structures with PBEsol, and then, with r²SCAN, the best at each charge that the defect held. A relaxation stops, often at its first step in the second functional, once it is predicted to gain under 4 meV more in the first or 8 meV in the second, and that gain is counted. One that runs out of steps may have up to 50 meV left. The size correction (after Kumagai and Oba) uses a static permittivity of 9.8 to 10.1 by axis. Each of three sites of Si had its own search through the charges. The numbers here are for the site Si2, on which the defect costs least in r²SCAN, to within 0.05 eV, at a charge of 0. Of the four sites that Si has, only three were calculated.", "Aligned by the mean electrostatic potential, HSE06's valence-band top lies 0.49 eV below r²SCAN's, and its conduction-band bottom 0.02 eV above r²SCAN's, whose gap is 2.14 eV with the supercell's settings. Unless it is said below, a deep level stays put while those edges move, so its depth changes by that edge's shift.", "With r²SCAN, VASP also relaxed the states that are stable or nearly so in a larger supercell, of 304 atoms whose images lie 13.4 Å apart, and corrected them likewise. That changed their energies by +0.17 eV at +1, +0.23 eV at 0, +0.23 eV at −1 and 0.00 eV at −2. The results include those changes, while the structures, the relaxation that follows a capture and any other state's energy are the first cell's. Counting from the valence-band top, the first cell alone gave (+1/0) at 1.30 eV; (0/−1) at 1.78 eV; (−1/−2) at 2.51 eV. A still larger cell might move (−1/−2) and the formation energy by up to as much again, either way.", "At a charge of −1, with two unpaired electrons and 87% of the atoms' spin on one Co, it has 4 C at 1.94 to 1.98 Å, where Si had 4 C at 1.89 Å. At a charge of −2, with three unpaired electrons and 88% of the atoms' spin on one Co, it has 4 C at 1.98 to 2.01 Å, where Si had 4 C at 1.89 Å. At a charge of 0, with one unpaired electron and 85% of the atoms' spin on one Co, it has 4 C at 1.92 Å, where Si had 4 C at 1.89 Å. At a charge of +1, it has 4 C at 1.89 Å, where Si had 4 C at 1.89 Å.", "At a charge of 0 the defect can capture a hole from the valence-band top, which frees 1.35 eV. The atoms then move, by 0.9 amu^½ Å in mass-weighted distance, and give 0.27 eV to phonons, so the emission peaks at 1.08 eV. Of that relaxation, 0.05 eV is the correction for the cell's size, mostly for the ions' polarisation beyond it. The motion and its forces are only those within the cell. By the forces that set off that motion, the phonons' mean energy is 86 meV, and so the Huang–Rhys factor is 3.1. That makes the band 0.36 eV wide at half its height in the cold, and 0.37 eV at 300 K. The two states' parabolas cross 1.1 eV up, which is the classical barrier to capture without light. Any error in HSE06's gap passes into these energies. Stiff modes rule the phonons' mean energy, so the Huang–Rhys factor is a lower bound. This isn't the light of a transition within Co's own d or f shells, which wasn't calculated. In our tests in GaN, this method's emission peaks were 0.15 to 0.9 eV too low.", "The levels on the other sites are only for information, and are from r²SCAN's energies in the first supercell, counted from HSE06's valence-band top. On Si4 it costs 0.04 eV more in mid-gap, and has (+1/0) at 1.26 eV; (0/−1) at 1.75 eV; (−1/−2) at 2.48 eV, though that isn't settled. On Si3 it costs 0.06 eV more in mid-gap, and has (+1/0) at 1.28 eV; (0/−1) at 1.86 eV; (−1/−2) at 2.51 eV. On Si4 the levels aren't settled, since at a charge of +1 a run didn't finish or didn't settle. So a lower state on another site may have been missed.", "With the Fermi level at the valence-band top, the formation energy is 12.07 eV at a charge of −3. By these runs that charge is never stable, and in a larger cell the defect may not keep it.", "The remaining notes are on the crystal's structure and ground state.", "One structure of this formula that might lie lower, SiC (a second form in space group R3m, with 98 atoms in its primitive cell), went uncalculated, so the energy above the hull may be too low."]}, "run_times": {"this_property": ["Our DFT code, r²SCAN single point (16 atoms, 128 k-points): 8 s on 4 vCPUs (AMD EPYC).", "Our DFT code, HSE06 single point (16 atoms, 128 k-points): 29 s on 16 vCPUs (AMD EPYC).", "Our DFT code, r²SCAN single point with band energies (16 atoms, 200 k-points, bands at 4 k-points): 8 s on 4 vCPUs (AMD EPYC).", "Our DFT code, r²SCAN DFPT Γ-point phonons, permittivity and Born charges with their ground state (16 atoms, 128 k-points, further k-points of its own for the field's response): 30 s on 16 vCPUs (AMD EPYC).", "pydefect, finite-size charge corrections, 84 runs: 2 to 4 s each on 4 vCPUs, summing to 3.8 min.", "Its runs, timed or not, include those on the perfect crystal, and any on an element, but not those behind its hull of competing phases."]}}